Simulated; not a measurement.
{"formula": "C12H15ClN4O3", "space_group": "P-1", "property": "electric field gradients and quadrupole couplings", "method": {"name": "r²SCAN+rVV10", "program": "dft", "known_error": "In our tests on 74 crystals, 83 quadrupole couplings of various elements lay typically 10% from the measured ones, and within 25% four times in five, though small ones can be far off."}, "notes": ["The gradients are for atoms at rest. Vzz is the tensor's principal value of largest size. A coupling is the size of eQVzz/h, for the isotope's tabulated quadrupole moment Q (Stone, IAEA, INDC(NDS)-0833, 2021). A site's number counts its element's sites in the structure's order.", "Our tests had no ²H, and no ¹⁴N in a molecule. Where water or a CH₃, NH₃ or NH₄ group turns, a measured coupling is an average, and can be far smaller."], "caution": "Some of these results are doubtful; see the notes after them.", "structure": {"cell": {"a": 6.461, "b": 8.145, "c": 12.854, "alpha": 93.67, "beta": 91.39, "gamma": 106}, "sites": [["C", "2i", 0.0753, 0.2395, 0.0417], ["C", "2i", 0.1736, 0.3031, 0.745], ["C", "2i", 0.1796, 0.2956, 0.6372], ["C", "2i", 0.2143, 0.4607, 0.8038], ["C", "2i", 0.2298, 0.4513, 0.5877], ["C", "2i", 0.26, 0.6126, 0.7561], ["C", "2i", 0.2691, 0.6105, 0.6468], ["C", "2i", 0.2788, 0.5906, 0.4289], ["C", "2i", 0.2841, 0.5692, 0.3171], ["C", "2i", 0.3167, 0.7514, 0.4851], ["C", "2i", 0.3127, 0.7605, 0.5916], ["C", "2i", 0.4006, 0.8157, 0.1016], ["H", "2i", 0.0539, 0.0521, 0.6111], ["H", "2i", 0.0561, 0.7008, 0.956], ["H", "2i", 0.0581, 0.1525, 0.1044], ["H", "2i", 0.0645, 0.1665, 0.9662], ["H", "2i", 0.1356, 0.1836, 0.7827], ["H", "2i", 0.2058, 0.33, 0.4389], ["H", "2i", 0.2115, 0.4624, 0.8882], ["H", "2i", 0.2537, 0.4398, 0.2802], ["H", "2i", 0.2876, 0.7343, 0.8009], ["H", "2i", 0.3169, 0.5576, 0.1259], ["H", "2i", 0.3457, 0.8643, 0.4416], ["H", "2i", 0.3408, 0.8833, 0.6355], ["H", "2i", 0.3914, 0.3262, 0.0325], ["H", "2i", 0.3482, 0.9927, 0.2121], ["H", "2i", 0.4565, 0.0668, 0.0934], ["O", "2i", 0.143, 0.1515, 0.5751], ["O", "2i", 0.2726, 0.3722, 0.0545], ["O", "2i", 0.4403, 0.7842, 0.0089], ["N", "2i", 0.2367, 0.4482, 0.4814], ["N", "2i", 0.3286, 0.7049, 0.2655], ["N", "2i", 0.3388, 0.6793, 0.163], ["N", "2i", 0.415, 0.972, 0.1433], ["Cl", "2i", 0.1486, 0.1258, 0.3164]], "relaxed_in": "r²SCAN+rVV10", "starting_structure": "a measured one from the Crystallography Open Database"}, "values": {"sites": {"C1": {"Vzz_1e21_V_per_m2": 4.11, "asymmetry": 0.11}, "C2": {"Vzz_1e21_V_per_m2": 2.23, "asymmetry": 0.18}, "C3": {"Vzz_1e21_V_per_m2": -2.88, "asymmetry": 0.1}, "C4": {"Vzz_1e21_V_per_m2": 3.31, "asymmetry": 0.17}, "C5": {"Vzz_1e21_V_per_m2": -2.56, "asymmetry": 0.09}, "C6": {"Vzz_1e21_V_per_m2": 2.42, "asymmetry": 0.36}, "C7": {"Vzz_1e21_V_per_m2": 2.57, "asymmetry": 0.39}, "C8": {"Vzz_1e21_V_per_m2": -3.0, "asymmetry": 0.86}, "C9": {"Vzz_1e21_V_per_m2": 1.56, "asymmetry": 0.85}, "C10": {"Vzz_1e21_V_per_m2": 2.62, "asymmetry": 0.5}, "C11": {"Vzz_1e21_V_per_m2": 4.33, "asymmetry": 0.15}, "C12": {"Vzz_1e21_V_per_m2": 2.63, "asymmetry": 0.43}, "H1": {"Vzz_1e21_V_per_m2": 2.74, "asymmetry": 0.16, "isotope": "2H", "quadrupole_coupling_size_MHz": 0.19, "highest_NQR_line_MHz": 0.15}, "H2": {"Vzz_1e21_V_per_m2": 2.75, "asymmetry": 0.08, "isotope": "2H", "quadrupole_coupling_size_MHz": 0.19, "highest_NQR_line_MHz": 0.146}, "H3": {"Vzz_1e21_V_per_m2": 2.64, "asymmetry": 0.08, "isotope": "2H", "quadrupole_coupling_size_MHz": 0.182, "highest_NQR_line_MHz": 0.14}, "H4": {"Vzz_1e21_V_per_m2": 2.72, "asymmetry": 0.09, "isotope": "2H", "quadrupole_coupling_size_MHz": 0.188, "highest_NQR_line_MHz": 0.145}, "H5": {"Vzz_1e21_V_per_m2": 2.85, "asymmetry": 0.08, "isotope": "2H", "quadrupole_coupling_size_MHz": 0.197, "highest_NQR_line_MHz": 0.151}, "H6": {"Vzz_1e21_V_per_m2": 2.48, "asymmetry": 0.17, "isotope": "2H", "quadrupole_coupling_size_MHz": 0.171, "highest_NQR_line_MHz": 0.136}, "H7": {"Vzz_1e21_V_per_m2": 2.75, "asymmetry": 0.06, "isotope": "2H", "quadrupole_coupling_size_MHz": 0.19, "highest_NQR_line_MHz": 0.146}, "H8": {"Vzz_1e21_V_per_m2": 2.54, "asymmetry": 0.12, "isotope": "2H", "quadrupole_coupling_size_MHz": 0.176, "highest_NQR_line_MHz": 0.137}, "H9": {"Vzz_1e21_V_per_m2": 2.9, "asymmetry": 0.07, "isotope": "2H", "quadrupole_coupling_size_MHz": 0.2, "highest_NQR_line_MHz": 0.154}, "H10": {"Vzz_1e21_V_per_m2": 2.28, "asymmetry": 0.23, "isotope": "2H", "quadrupole_coupling_size_MHz": 0.158, "highest_NQR_line_MHz": 0.127}, "H11": {"Vzz_1e21_V_per_m2": 2.83, "asymmetry": 0.06, "isotope": "2H", "quadrupole_coupling_size_MHz": 0.196, "highest_NQR_line_MHz": 0.15}, "H12": {"Vzz_1e21_V_per_m2": 2.82, "asymmetry": 0.05, "isotope": "2H", "quadrupole_coupling_size_MHz": 0.195, "highest_NQR_line_MHz": 0.148}, "H13": {"Vzz_1e21_V_per_m2": 3.23, "asymmetry": 0.16, "isotope": "2H", "quadrupole_coupling_size_MHz": 0.223, "highest_NQR_line_MHz": 0.176}, "H14": {"Vzz_1e21_V_per_m2": 3.27, "asymmetry": 0.15, "isotope": "2H", "quadrupole_coupling_size_MHz": 0.226, "highest_NQR_line_MHz": 0.178}, "H15": {"Vzz_1e21_V_per_m2": 3.12, "asymmetry": 0.17, "isotope": "2H", "quadrupole_coupling_size_MHz": 0.216, "highest_NQR_line_MHz": 0.171}, "O1": {"Vzz_1e21_V_per_m2": 14.9, "asymmetry": 0.65, "isotope": "17O", "quadrupole_coupling_size_MHz": 9.2, "highest_NQR_line_MHz": 2.58}, "O2": {"Vzz_1e21_V_per_m2": -16.3, "asymmetry": 0.94, "isotope": "17O", "quadrupole_coupling_size_MHz": 10.1, "highest_NQR_line_MHz": 2.7}, "O3": {"Vzz_1e21_V_per_m2": -12.6, "asymmetry": 0.9, "isotope": "17O", "quadrupole_coupling_size_MHz": 7.81, "highest_NQR_line_MHz": 2.1}, "N1": {"Vzz_1e21_V_per_m2": 2.97, "asymmetry": 0.93, "isotope": "14N", "quadrupole_coupling_size_MHz": 1.47, "highest_NQR_line_MHz": 1.44}, "N2": {"Vzz_1e21_V_per_m2": -11.7, "asymmetry": 0.01, "isotope": "14N", "quadrupole_coupling_size_MHz": 5.8, "highest_NQR_line_MHz": 4.36}, "N3": {"Vzz_1e21_V_per_m2": -7.56, "asymmetry": 0.83, "isotope": "14N", "quadrupole_coupling_size_MHz": 3.74, "highest_NQR_line_MHz": 3.58}, "N4": {"Vzz_1e21_V_per_m2": -6.66, "asymmetry": 0.41, "isotope": "14N", "quadrupole_coupling_size_MHz": 3.29, "highest_NQR_line_MHz": 2.81}, "Cl": {"Vzz_1e21_V_per_m2": -2.85, "asymmetry": 0.4, "Vzz_axis": "at 79° to the line to its nearest atom, an H", "isotope": "35Cl", "quadrupole_coupling_size_MHz": 5.63, "highest_NQR_line_MHz": 2.89}}}, "ground_state": {"method": "r²SCAN+rVV10", "program": "dft", "energy_above_hull_meV_per_atom": 206, "magnetic_order": "none"}, "notes_on_the_results": {"notes": ["By Löwdin's projections, Cl's p orbital along the axis of Vzz holds 1.94 electrons, and the two across it 1.86 each on average. These counts move charge from anions to cations, so they compare only between sites with like neighbours, and to about 0.03 electron. In our tests an imbalance of under 0.2 electron followed the gradient poorly.", "Where the asymmetry is near 1, Vzz's sign and axis say little.", "The remaining notes are on the crystal's structure and ground state.", "In our tests on crystals of molecules, so narrow a gap in r²SCAN+rVV10 was typically 25 to 40% narrower than HSE06's, which may itself be too narrow."]}, "run_times": {"this_property": ["r²SCAN+rVV10 single point with electric field gradients (70 atoms, 72 k-points): 39 s on 16 vCPUs (Intel Xeon).", "r²SCAN+rVV10 single point (70 atoms, 72 k-points): 67 s on 16 vCPUs (Intel Xeon).", "Together these used 28 vCPU-minutes."]}}